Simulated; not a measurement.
{"series": "Si2H6* → SiH3SiH2* + H* on TaSi₂(10-12)", "what_changes": "the layer that covers the face", "about": "These values are gathered from the members' own records, and the series may have further members that aren't given here. A pair of members is compared in the methods that have both. The methods disagree on it if two put it in opposite orders, each by more than any stated margin, and it's otherwise too close to tell if one is within that margin. Signs are counted likewise. A percentage is null where the mean size is within the margin. Agreement between methods doesn't show that they're right.", "quantities": [{"quantity": "the top above the free molecule, in eV", "methods_and_checks": ["Plane-wave PAW DFT. rev-vdW-DF2 made the structures and vibrations, from starts that learned potentials proposed, and r²SCAN+rVV10, optB88-vdW and RPBE are single points on those structures. optB88-vdW is close kin to rev-vdW-DF2, so their agreement shows little. RPBE has no dispersion, so it binds large fragments too weakly, to the slab and to each other. A star marks what is adsorbed. Energies are electronic, with no zero-point energy unless they say so. PET-MAD ran with D3 dispersion. A covered cell keeps its whole layer, and no barrier to getting through that is counted. Against 15 barriers of small molecules on Ru, Rh, Ir and NiAl, derived from measurements (three are those of functionals that match molecular beams, one of them RPBE), the mean absolute error was 0.41 eV (46% of the mean size) in rev-vdW-DF2, 0.50 (55%) in r²SCAN+rVV10, 0.35 (39%) in optB88-vdW and 0.16 (18%) in RPBE. On average rev-vdW-DF2 put the 7 from the gas 0.56 eV (77%) too low, the 5 splittings on the surface 0.29 eV (31%) too low and the 3 recombinations 0.28 eV (22%) too high. In rev-vdW-DF2, 29 differences between them of over 0.2 eV (0.87 on average) were 58% off, and 86% had the right sign. So rev-vdW-DF2 missed our pass mark (0.2 eV and 25%, with differences under 50% off and 85% right in sign). RPBE met it. Trends between faces are barely tested. No measured case had a halogen, a precursor or a large ligand, or was on Mo or a silicide. That check is of clean faces. Among spectators only two values were checked, water's binding among O on Ru and CO's barrier to burning among O on Rh (with 0.44 of a layer, against the measured 0.5), and the mean absolute error was 0.18 eV (20% of the mean size) in rev-vdW-DF2, 0.33 (37%) in r²SCAN+rVV10, 0.18 (21%) in optB88-vdW and 0.27 (30%) in RPBE. These are too few for a pass."], "members": [{"member": "none", "note": "The saddle's mode hardly changes the reacting Si–H distance, so it's mainly another motion, such as a turn, a slide or an approach to the slab.", "rev-vdW-DF2": -1.24, "r²SCAN+rVV10": -1.38, "optB88-vdW": -0.98, "RPBE": -0.28}, {"member": "N(CH3)2*, 6 in the cell, or 3.9 a nm²", "note": "On the lowest proposed path DFT found no saddle, and its start relaxed straight to the products. Its own record lists doubts. ", "r²SCAN+rVV10": -0.69, "optB88-vdW": -0.13, "RPBE": 1.05}, {"member": "I*, 10 in the cell, or 6.5 a nm²", "note": "Its own record lists doubts. ", "rev-vdW-DF2": 0.85, "r²SCAN+rVV10": 0.91, "optB88-vdW": 0.96, "RPBE": 2.14}, {"member": "Br*, 12 in the cell, or 7.9 a nm²", "note": "The reactants are still whole on both sides of this saddle, so it only changes how they're bound. Its own record lists doubts. ", "rev-vdW-DF2": 0.73, "r²SCAN+rVV10": 0.7, "optB88-vdW": 0.75, "RPBE": 2.13}, {"member": "CH3*, 12 in the cell, or 7.9 a nm²", "note": "Its own record lists doubts. ", "rev-vdW-DF2": -0.16, "r²SCAN+rVV10": -0.18, "optB88-vdW": 0.09, "RPBE": 1.32}, {"member": "CH3O*, 12 in the cell, or 7.9 a nm²", "note": "On the lowest proposed path DFT found no saddle, and its start relaxed straight to the products. Its own record lists doubts. ", "r²SCAN+rVV10": -0.92, "optB88-vdW": -0.46, "RPBE": 0.61}, {"member": "Cl*, 14 in the cell, or 9.2 a nm²", "note": "In DFT a rough band between a minimum of the reactants and one of the products showed no saddle above both, so the top is the highest minimum on it. Its own record lists doubts. ", "r²SCAN+rVV10": 1.3, "optB88-vdW": 1.46, "RPBE": 2.66}, {"member": "Si*, 18 in the cell, or 11.8 a nm²", "note": "Its own record lists doubts.", "rev-vdW-DF2": 0.21, "r²SCAN+rVV10": 0.16, "optB88-vdW": 0.2, "RPBE": 1.01}, {"member": "F*, 24 in the cell, or 15.7 a nm²", "note": "Its own record lists doubts. ", "rev-vdW-DF2": 0.4, "r²SCAN+rVV10": 0.3, "optB88-vdW": 0.31, "RPBE": 1.25}]}]}